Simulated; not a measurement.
{"title": "Ru dissolved in Mo₃Al", "series": ["Guests in Mo₃Al, on the Al site", "Guests in Mo₃Al, on the Mo site", "Ru in intermetallic compounds, on a host atom's site"], "method": "Plane-wave PAW DFT in our DFT code, in a neutral periodic cell of the ideal crystal, of fixed size, at 0 K, with no zero-point energy or spin–orbit coupling. The learned potential PET-MAD-S 1.6 proposed starting structures, and gives none of the values. r²SCAN relaxed them with quicker settings: a 2×2×2 k-mesh, a smearing of 0.2 eV, coarser grids, larger cores for a host's late metals, and plane waves that fade out around 390 eV. r²SCAN's energies are single points at those structures, on a 5×5×5 mesh (interpolated from a coarser one) with that cutoff at 450 eV and a search for lower electronic and magnetic states, and are extrapolated from a smearing of 0.1 eV to none. PBEsol, RPBE and optB86b-vdW gave single points on the coarse mesh, with spin only where r²SCAN has moments and with those structures stretched to each one's own lattice, and take r²SCAN's correction for the mesh.", "definitions": "A solution energy is that of putting one guest atom in the crystal, and is positive where that costs energy. The guest comes from hexagonal close-packed Ru. A removed host atom goes to a reservoir at either of two limits. Each is where the host meets that pure element (body-centred cubic Mo; face-centred cubic Al) or, if that comes first, where the other element's vacancies cost nothing. Each method has its own limits, which are named as in r²SCAN. These are outer bounds, which ignore antisites, the host's other compounds and any that the guest would form. A relaxation volume is by how much the defect would swell a free crystal, from the cell's pressure. The strain energy is roughly what that swelling would take off the solution energy, and hasn't been taken off. A route's highest saddle includes the making of any vacancy, and so is its activation energy in equilibrium, along its easiest direction. Routes and sites that aren't listed aren't compared, and may be lower.", "known_errors": "These solution energies haven't been checked against measurements. In compounds, activation energies were on average 51% off the measured ones, and 9 of 10 were too high. That misses our mark for the values. In tests, a final mesh 1.6 times as dense moved 9 solution energies by 0.03 eV on average (0.9% of their size, and 0.06 eV at most). Cells of twice the size moved 15 solution energies by 0.05 eV on average (1.4% of their size, and 0.19 eV at most). VASP in our DFT code's place moved 9 solution energies by 0.01 eV on average (0.3% of their size, and 0.03 eV at most).", "doubts": ["Some of these results are doubtful; see the notes after them."], "host": {"name": "Mo₃Al", "structure": "Cr₃Si type (A15)", "space_group": "Pm-3n (223)", "r²SCAN lattice constants, Å": [4.947, 4.947, 4.947], "r²SCAN bulk modulus, GPa": 235, "supercell": "128 sites, at least 13.99 Å from their images", "formation energy, eV per atom": {"r²SCAN": -0.26, "PBEsol": -0.24, "RPBE": -0.23, "optB86b-vdW": -0.23}, "r²SCAN mean Bader charges, e": {"Mo": -0.39, "Al": 1.18}, "r²SCAN chemical potentials, in eV from the pure elements'": {"Mo-rich": {"Mo": 0.0, "Al": -1.03}, "Al-rich": {"Mo": -0.34, "Al": 0.0}}}, "sites": {"on the Mo site": {"solution energy, eV": {"against pure Mo": {"r²SCAN": 0.14, "PBEsol": 0.19, "RPBE": 0.13, "optB86b-vdW": 0.16}, "Mo-rich": {"r²SCAN": 0.14, "PBEsol": 0.19, "RPBE": 0.13, "optB86b-vdW": 0.16}, "Al-rich": {"r²SCAN": -0.21, "PBEsol": -0.13, "RPBE": -0.17, "optB86b-vdW": -0.14}}, "agreement": "r²SCAN, PBEsol, RPBE and optB86b-vdW put its value against pure Mo from 0.13 to 0.19 eV, a spread of 43% of r²SCAN's value.", "in r²SCAN": {"guest's nearest atoms' distances, Å": {"Mo": [2.49, 2.49, 3.03, 3.03, 3.03, 3.03, 3.03, 3.03, 3.03, 3.03], "Al": [2.74, 2.74, 2.74, 2.74]}, "guest's Bader charge, e": -1.41, "guest's Bader volume, Å³": 19.9, "guest's moment, μB": 0.0, "relaxation volume, Å³": -1.8, "those distances in the perfect crystal, Å": {"Mo": [2.47, 2.47, 3.03, 3.03, 3.03, 3.03, 3.03, 3.03, 3.03, 3.03], "Al": [2.77, 2.77, 2.77, 2.77]}, "guest's distance from the site, Å": 0.0, "largest move of a host atom, Å": 0.02, "strain energy of the fixed cell, eV": 0.0, "atoms around the guest (x y z from it, Å)": "Mo -2.49 0.00 0.00; Mo 2.49 0.00 0.00; Al 1.22 2.45 0.00; Al -1.22 0.00 -2.45; Al 1.22 -2.45 0.00; Al -1.22 0.00 2.45; Mo -1.24 2.47 1.23; Mo 1.24 -1.23 -2.47; Mo -1.24 -2.47 1.23; Mo 1.24 -1.24 2.47; Mo 1.24 1.24 2.47; Mo -1.24 -2.47 -1.24; Mo -1.24 2.48 -1.24; Mo 1.24 1.23 -2.48"}}, "on the Al site": {"solution energy, eV": {"against pure Al": {"r²SCAN": 1.74, "PBEsol": 1.61, "RPBE": 1.53, "optB86b-vdW": 1.57}, "Mo-rich": {"r²SCAN": 0.71, "PBEsol": 0.66, "RPBE": 0.6, "optB86b-vdW": 0.66}, "Al-rich": {"r²SCAN": 1.74, "PBEsol": 1.61, "RPBE": 1.53, "optB86b-vdW": 1.57}}, "agreement": "r²SCAN, PBEsol, RPBE and optB86b-vdW put its value against pure Al from 1.53 to 1.74 eV, a spread of 12% of r²SCAN's value.", "in r²SCAN": {"guest's nearest atoms' distances, Å": {"Mo": [2.76, 2.76, 2.76, 2.76, 2.76, 2.76, 2.76, 2.76, 2.76, 2.76, 2.76, 2.76]}, "guest's Bader charge, e": -0.9, "guest's Bader volume, Å³": 16.7, "guest's moment, μB": 0.0, "relaxation volume, Å³": 1.2, "those distances in the perfect crystal, Å": {"Mo": [2.77, 2.77, 2.77, 2.77, 2.77, 2.77, 2.77, 2.77, 2.77, 2.77, 2.77, 2.77]}, "guest's distance from the site, Å": 0.0, "largest move of a host atom, Å": 0.01, "strain energy of the fixed cell, eV": 0.0, "atoms around the guest (x y z from it, Å)": "Mo 0.00 -2.47 -1.24; Mo 1.24 0.00 2.47; Mo 2.47 1.24 0.00; Mo -2.47 -1.24 0.00; Mo -1.24 0.00 -2.47; Mo 0.00 2.47 1.24; Mo 0.00 -2.47 1.24; Mo 1.24 0.00 -2.47; Mo -2.47 1.24 0.00; Mo 2.47 -1.24 0.00; Mo -1.24 0.00 2.47; Mo 0.00 2.47 -1.24"}}}, "compared": {"Mo-rich": {"lowest of these sites": {"r²SCAN": "Mo site", "PBEsol": "Mo site", "RPBE": "Mo site", "optB86b-vdW": "Mo site"}, "each route's highest saddle over the guest on its lowest site, eV": {"by Mo vacancies": {"r²SCAN": 6.41, "PBEsol": 6.38, "RPBE": 5.86, "optB86b-vdW": 6.11}}}, "Al-rich": {"lowest of these sites": {"r²SCAN": "Mo site", "PBEsol": "Mo site", "RPBE": "Mo site", "optB86b-vdW": "Mo site"}, "each route's highest saddle over the guest on its lowest site, eV": {"by Mo vacancies": {"r²SCAN": 6.07, "PBEsol": 6.06, "RPBE": 5.55, "optB86b-vdW": 5.81}}}}, "notes_on_the_results": {"doubts": ["The route by Mo vacancies has doubts, which its own record lists."]}, "run_times": ["r²SCAN relaxation of the perfect supercell, in our DFT code (128 atoms): 73 s on 16 vCPUs (AMD EPYC).", "r²SCAN single points at the full cutoff, on the fine mesh with a search for lower electronic states, and on the coarse mesh, in our DFT code, 3 runs (128 atoms): 38 to 52 s each on one H100.", "single points in PBEsol, RPBE, optB86b-vdW, in our DFT code, 3 runs (128 atoms): 12 to 17 s each on one H100.", "relaxations of a reference crystal or molecule in each functional, in our DFT code, 8 runs (1 to 8 atoms): 5 to 21 s each on 8 vCPUs (AMD EPYC).", "a search for single sites' forms with the learned potential PET-MAD-S 1.6, which only proposes structures, 2 runs (128 atoms): 99 to 109 s each on 4 vCPUs (AMD EPYC).", "r²SCAN relaxations of one site, in our DFT code, 2 runs (128 atoms): 285 to 339 s each on 8 vCPUs (AMD EPYC 9755)."]}